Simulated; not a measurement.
{"formula": "Li4SnSb2", "space_group": "R-3m", "property": "orbital make-up of the electronic states", "method": {"name": "r²SCAN, with Löwdin's projections of the states", "program": "our DFT code", "known_error": "In our tests on 61 crystals, our DFT code and VASP agreed within 0.05 eV on a centre and 1 point on a share nine times in ten, but another choice of orbitals often changes a share by 10 to 60% of itself, and typically moves a centre by 0.1 eV, or by 0.3 for an early metal's d and 0.7 for a metal's p."}, "notes": ["Our DFT code projects the states on free atoms' orbitals, made orthogonal by Löwdin's method, and our own script averages over energy, so counts and shares are approximate.", "A shell's centre is the mean energy of the middle 80% of its filled states, over all its element's atoms, and its marks are the means around their 10% and 90% points. Its count includes its share of the bonds, so a formally empty shell has one too.", "Energies are from the valence-band top, and states are counted down to −17 eV. A shell may have gaps between its marks, so its centre is a mean and needn't be a level. Weight in a distant band can pull a mark far out, and the centre too.", "The shares of the highest filled and the lowest empty state are means over any states that are degenerate with them. Those within 0.3 eV can differ, since a flatter band nearby can outweigh that state.", "The rest of the states lies in shells that aren't named, such as most elements' outer s, or in no orbital, as between the atoms. Most metals' empty p shells aren't projected on, so their neighbours' counts and shares take in part of that weight.", "These states are calculated without spin–orbit coupling, which would split Sb 5p and Sn 5p.", "The remaining notes are on the crystal's structure and ground state.", "With spin–orbit coupling a gap in r²SCAN is usually too narrow, so it needn't be nearer the real one than the gap without."], "caution": "The crystal's structure or ground state is in some doubt; see the notes after the results.", "structure": {"cell": {"a": 4.776, "c": 23.496}, "sites": [["Li", "6c", 0, 0, 0.1305], ["Li", "6c", 0, 0, 0.3867], ["Sn", "3a", 0, 0, 0], ["Sb", "6c", 0, 0, 0.2513]], "relaxed_in": "r²SCAN", "starting_structure": "a calculated one from the Alexandria database"}, "values": {"filled_shells": {"Sn 5s": {"electrons_per_atom": 1.9, "centre_eV": -6.27, "lower_mark_eV": -9.5, "upper_mark_eV": -0.6}, "Sn 5p": {"electrons_per_atom": 2.4, "centre_eV": null, "lower_mark_eV": null, "upper_mark_eV": -1.7}, "Sb 5s": {"electrons_per_atom": 1.7, "centre_eV": -8.89, "lower_mark_eV": -9.8, "upper_mark_eV": -5.8}, "Sb 5p": {"electrons_per_atom": 4.3, "centre_eV": -1.97, "lower_mark_eV": -4.0, "upper_mark_eV": -0.6}}, "shares_within_0.3_eV_of_the_valence_band_top_percent": {"Sb 5p": 73, "Sn 5s": 17, "Sn 5p": 2, "Sb 5s": 1, "the rest": 7}, "shares_within_0.3_eV_of_the_conduction_band_bottom_percent": {"Sn 5p": 50, "Sb 5p": 17, "Sb 5s": 10, "the rest": 23}, "shares_of_the_highest_filled_state_percent": {"Sb 5p": 80, "Sn 5s": 15, "Sn 5p": 1, "the rest": 5}, "shares_of_the_lowest_empty_state_percent": {"Sn 5p": 51, "Sb 5p": 9, "Sb 5s": 9, "the rest": 32}}, "ground_state": {"method": "r²SCAN", "program": "our DFT code", "energy_above_hull_meV_per_atom": 63, "magnetic_order": "none"}, "notes_on_the_results": {"notes": ["Part of Sn 5p lies far down, among the s bands, which pull its lower mark down to −7.2 eV, and can pull its centre too, which comes out at −3.20 eV, so neither is given as a value.", "The remaining notes are on the crystal's structure and ground state.", "Without spin–orbit coupling, a narrow gap in r²SCAN of a compound of Sb, Te, Hg or Tl can be too wide as well as too narrow."]}, "run_times": {"this_property": ["Our DFT code, r²SCAN single point with density of states (7 atoms, 7×7×7 k-mesh, 14×14×14 k-mesh for the density of states): 15 s on 16 vCPUs (Intel Xeon)."]}}